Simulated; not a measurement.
{"formula": "C12H24Ca2N6NiO24", "space_group": "P-1", "property": "effective masses", "method": {"name": "r²SCAN+U+rVV10 without spin–orbit coupling or phonons, as the bare bands' conductivity masses, averaged over each edge's carriers at 300 K", "program": "The DFT code and BoltzTraP2 26.3.1"}, "notes": ["A carrier's mass is the harmonic mean over directions.", "The distance to the next band is the least at one k-point, among the states within 0.1 eV of the edge.", "A density-of-states mass is that of one band with both spins which would hold as many carriers.", "The moments are held in their order, which a real crystal may have lost at 300 K. Another order, even of nearly the same energy, can halve or double a heavy mass.", "Values are capped at 50 mₑ. A heavier mass is only rough, and the interpolation's noise can make it far too light.", "These masses can depend strongly on the U, and with the same U two codes differed by a quarter in one of our tests. Real carriers in such a crystal may hop as small polarons, which are left out.", "Coordinates of k are in the reciprocal axes of the conventional cell.", "The remaining notes are on the crystal's structure and ground state.", "In our tests on oxides of divalent Mn or Ni, the gap in r²SCAN with a U was mostly too narrow, by up to 1.8 eV.", "r²SCAN+U+rVV10 can choose the wrong magnetic order, or give one to a crystal that really has none."], "caution": "Some of these results are doubtful; see the notes after them.", "values": {"electron_mass_mₑ": "over 50", "electron_masses_by_direction_mₑ": {"at 11° from a": 26, "at 14° from the normal to the ac plane": "over 50", "normal to the ab plane": "over 50"}, "electron_density_of_states_mass_mₑ": 10, "effective_density_of_conduction_states_at_300_K_per_cm3": 8.1e+20, "conduction_bottom_at": "zone-boundary point k = (0, 0.5, 0.5)", "distance_to_the_next_conduction_band_of_its_spin_eV": 0.07, "distance_to_the_conduction_bottom_of_the_other_spin_eV": 0.02, "hole_mass_mₑ": 39, "hole_masses_by_direction_mₑ": {"at 3° from a": 16, "at 5° from [01−1]": "over 50", "at 26° from b": "over 50"}, "hole_density_of_states_mass_mₑ": 8.0, "effective_density_of_valence_states_at_300_K_per_cm3": 5.7e+20, "valence_top_at": "zone-boundary point k = (0, 0, 0.5)", "distance_to_the_next_valence_band_of_its_spin_eV": 0.22, "distance_to_the_valence_top_of_the_other_spin_eV": 0.74}, "structure": {"cell": {"a": 6.5, "b": 7.725, "c": 13.454, "alpha": 79.62, "beta": 84.42, "gamma": 77.01}, "sites": [["Ca", "2i", 0.1435, 0.3392, 0.4061], ["Ni", "1a", 0, 0, 0], ["C", "2i", 0.0338, 0.9418, 0.2112], ["C", "2i", 0.1534, 0.1328, 0.8045], ["C", "2i", 0.2188, 0.2439, 0.617], ["C", "2i", 0.2652, 0.2221, 0.7264], ["C", "2i", 0.3593, 0.1906, 0.9192], ["C", "2i", 0.4661, 0.2847, 0.8404], ["O", "2i", -0.0034, 0.4717, 0.11], ["O", "2i", 0.0569, 0.665, 0.7363], ["O", "2i", 0.09, 0.9186, 0.3002], ["O", "2i", 0.1038, 0.3904, 0.5797], ["O", "2i", 0.1207, 0.019, 0.1336], ["O", "2i", 0.1504, 0.8069, 0.5147], ["O", "2i", 0.1757, 0.5007, 0.2323], ["O", "2i", 0.2048, 0.751, 1.0039], ["O", "2i", 0.3063, 0.1231, 0.5658], ["O", "2i", 0.3627, 0.1025, 0.3318], ["O", "2i", 0.3938, 0.7224, 0.8244], ["O", "2i", 0.4562, 0.44, 0.4047], ["N", "2i", 0.0391, 0.4369, 0.1997], ["N", "2i", 0.2032, 0.1184, 0.9003], ["N", "2i", 0.418, 0.3008, 0.7448], ["H", "2i", 0.142, 0.8361, 0.4415], ["H", "2i", 0.1382, 0.6485, 0.0259], ["H", "2i", 0.1893, 0.9088, 0.5355], ["H", "2i", 0.2774, 0.737, 0.9367], ["H", "2i", 0.2753, 0.0257, 0.311], ["H", "2i", 0.2841, 0.703, 0.7857], ["H", "2i", 0.3949, 0.1782, 0.9975], ["H", "2i", 0.4116, 0.6503, 0.1452], ["H", "2i", 0.4765, 0.023, 0.3714], ["H", "2i", 0.4185, 0.616, 0.5583], ["H", "2i", 0.4972, 0.5329, 0.3504], ["H", "2i", 0.4898, 0.7795, 0.7761]], "relaxed_in": "r²SCAN+U+rVV10 (U = 2.4 eV on Ni)", "starting_structure": "a measured one from the Crystallography Open Database"}, "ground_state": {"method": "r²SCAN+U+rVV10", "program": "dft", "energy_above_hull_meV_per_atom": 239, "magnetic_order": "ferromagnetic", "kind_of_order_is_decided_in_this_method": false}, "notes_on_the_results": {"notes": ["The conduction band comes within 0.02 eV of its bottom at the zone-boundary point k = (0, 0.5, 0) too.", "Electrons, whose edge lies at the zone-boundary point k = (0, 0.5, 0.5): 26.4 mₑ at 11° from a, 88 at 14° from the normal to the ac plane and 2400 normal to the ab plane, with a harmonic mean of 60. Their band comes within 0.02 eV of that edge at the zone-boundary point k = (0, 0.5, 0), where the gap counts as direct. Their density-of-states mass, that of one band with both spins which would hold as many carriers as all their valleys do, is 10.1 mₑ. At the edge's own wavevector, the next band of its spin lies 0.11 eV higher. Among the states within 0.1 eV of the edge, that vertical distance falls to about 0.07 eV. The other spin's edge lies about 0.02 eV higher.", "The valence band comes within 0.02 eV of its top at the zone-boundary point k = (0, 0.5, 0) too.", "Holes, whose edge lies at the zone-boundary point k = (0, 0, 0.5): 16.0 mₑ at 3° from a, 77 at 5° from [01−1] and 1200 at 26° from b, with a harmonic mean of 39.3. Their band comes within 0.02 eV of that edge at the zone-boundary point k = (0, 0.5, 0), where the gap counts as direct. Their density-of-states mass, that of one band with both spins which would hold as many carriers as all their valleys do, is 8.05 mₑ. At the edge's own wavevector, the next band of its spin lies 0.25 eV lower. Among the states within 0.1 eV of the edge, that vertical distance falls to about 0.22 eV. The other spin's edge lies about 0.74 eV lower.", "The remaining notes are on the crystal's structure and ground state.", "Its volume ends 6% smaller than in the measured structure from which it began. The calculation leaves out thermal and zero-point expansion.", "The magnetic order is undecided, since the lowest states are too close to rank with confidence."], "on_the_method": {"known_error": "We have no test on magnets or on bands as narrow as its electrons' and holes', whose masses depend strongly on the functional and the U, and whose real carriers often hop as small polarons."}}, "run_times": {"this_property": ["r²SCAN+U+rVV10 single point with band energies, 4 runs (69 atoms, 80 k-points, spin-polarised): from 1.9 min (bands at 36 k-points) to 3.6 min (bands at 320 k-points) on 16 vCPUs, summing to 9.8 min.", "BoltzTraP2, band interpolation and Boltzmann transport (69 atoms, 6 bands, 51 irreducible k-points): 3 s on 4 vCPUs (Intel Xeon).", "Together these used 2.6 vCPU-hours."]}}